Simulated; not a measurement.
{"property": "charge levels of a point defect", "host": "β-Si₃N₄", "formula": "Si3N4", "space_group": "P6_3/m", "defect": "Sn on a site of Si", "symbol": "Sn_Si", "method": "The defects' values and the gaps are calculated by DFT, and not measured. The main ones are the hybrid HSE06's, with PBE0's and r²SCAN's beside them where those were obtained. The program is the DFT code, a plane-wave PAW code, at 420 eV, with one mean-value k-point in each supercell. In every functional the cell is held at r²SCAN's lattice, and the host's sites and the distances between them are r²SCAN's. At each charge r²SCAN relaxed many starts in the small cell (sites, bonds made or broken, spins and random moves), and the best of those in the main cell. HSE06 then relaxed the best few at the charges that might be stable, with further starts where a carrier might settle on one atom. PBE0, whose gap is wider, relaxed HSE06's lowest states again. Charged cells have Kumagai and Oba's correction (Phys. Rev. B 89, 195205), by our own code, with the static permittivity. Band edges are the perfect crystal's in the same functional, a hybrid's from a coarse mesh plus r²SCAN's change to a fine one, and they aren't shifted to the measured gap. As a check of the size, r²SCAN's lowest structures were relaxed again in the large cell. There is no spin–orbit coupling, dispersion term or vibrational energy. Each run's spin is collinear and fixed. Open shells with no net spin were tried only on dangling bonds in a covalent crystal, or where some moments had turned over by themselves. Holes on separate anions were mostly tried only with parallel spins, so their net spin is undecided.", "known_error": "Against 60 measured levels of pairs, most of them in Si and none a deep one in an oxide, this method's HSE06 missed by 0.09 eV on average and by at most 0.42, so close levels or spins may be in the wrong order, and 14 of the 60 came out metastable or at or beyond a band's edge. Against 18 measured binding energies HSE06 missed by 0.21 eV on average and by at most 0.74, nearly always binding too strongly. Other functionals' values weren't checked against measurements. Levels in wide-gap oxides and nitrides are probably less sure, since they move with the share of exact exchange. The large cell moved about 95% of r²SCAN's levels and bindings by 0.09 eV or less, though it tends to move a layered host's further. Searching 61 defects again, with three times the random moves, found a lower state in HSE06 for 5 of them, by 0.2 to 0.5 eV, and at 7 of 183 stable charges.", "definitions": "Each charge has the lowest sites, shape and spin that were found for it, so a level may join states on unlike sites. Levels are thermodynamic. Stable charges, structures and unlabelled values are HSE06's. A level at or just beyond an edge is of a localised state, and may lie inside the real gap, above all where HSE06's is too narrow. Another functional's values are for the same charges, from its own valence band, and may lie outside its own gap. They're left out where no such state was obtained in it, or its lowest isn't counted. A state isn't counted if a carrier has over 30% of its weight spread on the far half of the atoms, so shallow, hydrogen-like levels are missing, and such a donor or acceptor shows as charged across the gap. Nor is one in which the host breaks down at an extreme charge, by joining its anions with more holes than the parts bring or by further atoms leaving their sites, though most that have a milder charge's shape do count, as do most pairs with v_O at +2. Such states weren't searched in full. A state's energy is its cell's less the perfect cell's, with its electrons exchanged at the valence band's top and no reservoir for its atoms. Its nearest atoms are in Å from its middle. An atom's moment is the spin in its share of the cell, which can be a neighbour's dangling bond's. A small v is a vacancy.", "notes_with_values_in_HSE06_unless_they_name_another_method": [], "band_gap_eV": {"HSE06": 5.78, "PBE0": 6.54, "r2SCAN": 4.99}, "stable_charges_in_HSE06": [0, -2], "charge_transition_levels": [{"transition": "(0/-2)", "above_valence_band_eV": {"HSE06": 4.28, "PBE0": 4.66, "r2SCAN": 3.55, "r2SCAN_in_the_large_cell": 3.55}, "below_conduction_band_in_HSE06_eV": 1.5}], "levels_of_metastable_charges_between": [{"transition": "(0/-1)", "above_valence_band_eV": {"HSE06": 5.22, "r2SCAN": 4.46}, "below_conduction_band_in_HSE06_eV": 0.56}, {"transition": "(-1/-2)", "above_valence_band_eV": {"HSE06": 3.34, "r2SCAN": 2.65}, "below_conduction_band_in_HSE06_eV": 2.44}], "states": [{"method": "HSE06", "charge": 1, "stable_for_fermi_levels_eV": null, "net_spin_μB": 1, "structure": "One Sn lies on a 4-fold site of Si, with 4 N at 1.95 to 2.02 Å. Its largest moments, in μB, are 0.58 on N.", "energy_eV": {"HSE06": -5387.461}, "of_which_Kumagai_Oba_correction_eV": 0.324}, {"method": "HSE06", "charge": 0, "stable_for_fermi_levels_eV": [0.0, 4.28], "net_spin_μB": 0, "structure": "One Sn lies on a 4-fold site of Si, with 4 N at 1.96 to 1.98 Å.", "energy_eV": {"HSE06": -5387.623}, "of_which_Kumagai_Oba_correction_eV": 0, "nearest_atoms": ["Sn 0.00 0.00 0.00", "N 1.52 -1.25 0.00", "N -0.09 1.03 -1.67", "N -0.09 1.03 1.67", "N -1.59 -1.17 0.00"]}, {"method": "HSE06", "charge": -1, "stable_for_fermi_levels_eV": null, "net_spin_μB": 1, "structure": "One Sn lies 0.35 Å from a 4-fold site of Si, with 4 N at 2.03 to 2.11 Å. Its largest moments, in μB, are 0.40 on Sn, 0.17 on N, 0.13 on N and 0.13 on N.", "energy_eV": {"HSE06": -5382.406}, "of_which_Kumagai_Oba_correction_eV": 0.093}, {"method": "HSE06", "charge": -2, "stable_for_fermi_levels_eV": [4.28, 5.78], "net_spin_μB": 0, "structure": "One Sn lies between the sites, with 4 N at 2.11 to 2.58 Å. A 4-fold site of Si is empty, 1.79 Å from the Sn.", "energy_eV": {"HSE06": -5379.07}, "of_which_Kumagai_Oba_correction_eV": 0.618, "nearest_atoms": ["Sn -0.75 -0.49 0.00", "N 2.43 1.20 0.00", "N -0.27 0.93 -1.55", "N -0.27 0.93 1.55", "N 1.14 -1.43 0.00"]}, {"method": "HSE06", "charge": -3, "stable_for_fermi_levels_eV": null, "net_spin_μB": 1, "structure": "One Sn lies between the sites, with 4 N at 2.15 to 2.59 Å. A 4-fold site of Si is empty, 1.95 Å from the Sn. Its largest moments, in μB, are 0.42 on Sn.", "energy_eV": {"HSE06": -5372.778}, "of_which_Kumagai_Oba_correction_eV": 1.552}, {"method": "HSE06", "charge": -4, "stable_for_fermi_levels_eV": null, "net_spin_μB": 0, "structure": "One Sn lies between the sites, with 3 N at 2.19 to 2.61 Å and 1 Si at 2.61 Å. A 4-fold site of Si is empty, 2.06 Å from the Sn. Of the host's other atoms, these have drawn together: N–Si from 3.11 to 1.83 Å.", "energy_eV": {"HSE06": -5366.825}, "of_which_Kumagai_Oba_correction_eV": 2.847}], "search": {"charges_tried": [-4, -3, -2, -1, 0, 1, 2], "r2SCAN_relaxations_in_the_small_cell": 393, "r2SCAN_relaxations_in_the_main_cell": 22, "HSE06_relaxations": 11}, "host_crystal": {"lattice": "relaxed in r²SCAN", "primitive_cell_Å": ["0.0000 0.0000 -2.9056", "3.8027 -6.5865 0.0000", "-7.6055 0.0000 0.0000"], "atoms_Å": ["Si -4.0126 -3.9121 -2.1792", "Si 0.2099 -2.6744 -0.7264", "Si 1.3817 -5.4311 -0.7264", "Si -5.1844 -1.1554 -2.1792", "Si -2.2112 -1.5190 -2.1792", "Si -1.5916 -5.0676 -0.7264", "N -3.8027 -2.1955 -2.1792", "N 0.0000 -4.3910 -0.7264", "N -2.4278 -4.6168 -2.1792", "N -1.3750 -1.9697 -0.7264", "N -4.8211 -4.4109 -0.7264", "N 1.0184 -2.1756 -2.1792", "N 1.4094 -6.3806 -2.1792", "N -5.2121 -0.2059 -0.7264"], "static_permittivity_in_r2SCAN_xx_yy_zz": [7.7, 7.7, 7.7], "supercells": {"small": {"atoms": 84, "nearest_image_Å": 9.6}, "main": {"atoms": 168, "nearest_image_Å": 13.2, "matrix": [[0, 2, 1], [0, 1, -1], [-4, -1, 0]], "k_point": [0.105, -0.188, -0.292]}, "large": {"atoms": 336, "nearest_image_Å": 16.3}}}, "run_times": ["search of many r²SCAN relaxations, four at a time, in the small cell, 7 runs (84 atoms): 483 to 1,114 s each on 16 vCPUs (AMD EPYC).", "r²SCAN relaxation, in the main cell, 23 runs: 29 to 162 s each on 8 vCPUs (AMD EPYC, Intel Xeon).", "HSE06 band edges, in the primitive cell (14 atoms): 13 s on 32 vCPUs (AMD EPYC).", "r²SCAN band edges, in the primitive cell, 2 runs (14 atoms): 4 to 16 s each on 32 vCPUs (AMD EPYC).", "HSE06 relaxation, in the main cell, 12 runs: 5 to 12 s each on one H100.", "r²SCAN relaxation, in the large cell: 35 s on 32 vCPUs (AMD EPYC).", "r²SCAN relaxation, in the large cell, 4 runs: 5 to 8 s each on one H100.", "PBE0 relaxation, in the main cell, 6 runs: 5 to 10 s each on one H100.", "PBE0 band edges, in the primitive cell (14 atoms): 11 s on 32 vCPUs (AMD EPYC)."]}